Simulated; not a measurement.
{"formula": "In3PTe3", "space_group": "Pmn2_1", "property": "Bader charges", "method": {"name": "r²SCAN+rVV10, with Bader's analysis of the density", "program": "our DFT code", "known_error": "In our tests on over 100 crystals, our DFT code's and VASP's mean charges of an element differed by 0.01 e in the median, and by about 0.3 e at most, in perchlorates, where our DFT code's match a calculation with all the electrons."}, "notes": ["Sites are numbered by element in the order of the structure's list, and are given only where an element's atoms differ by 0.05 e or more.", "A Bader charge is not an oxidation state: in a salt it's usually smaller, and in an alloy it also counts how the atoms share the space.", "Our own script averages the atoms' charges, and gives any maximum of the density on a bond between two like atoms of a non-metal or metalloid to those atoms.", "The values leave out spin–orbit coupling.", "The remaining notes are on the crystal's structure and ground state.", "The ground state's two gaps alone don't show whether spin–orbit coupling has inverted the bands."], "caution": "The crystal's structure or ground state is in some doubt; see the notes after the results.", "values": {"mean_charges_e": {"In": 0.85, "P": -0.94, "Te": -0.54}, "charges_of_unlike_sites_e": {"In1": 0.93, "In2": 0.8, "In3": 0.83}, "mean_basin_volumes_Å3": {"In": 23.6, "P": 30.6, "Te": 42.4}}, "structure": {"cell": {"a": 4.305, "b": 17.345, "c": 6.123}, "sites": [["In", "2a", 0, 0.0549, 0], ["In", "2a", 0, 0.57, 0.0327], ["In", "2a", 0, 0.8169, 0.0387], ["P", "2a", 0, 0.9414, 0.2652], ["Te", "2a", 0, 0.1941, 0.2392], ["Te", "2a", 0, 0.4234, 0.2325], ["Te", "2a", 0, 0.6925, 0.3129]], "relaxed_in": "r²SCAN+rVV10", "starting_structure": "a calculated one, made by putting other elements into a structure from the Materials Project or the Crystallography Open Database and relaxing it with the learned potential PET-OMat"}, "ground_state": {"method": "r²SCAN+rVV10", "program": "our DFT code", "energy_above_hull_meV_per_atom": 16, "magnetic_order": "none"}, "notes_on_the_results": {"notes": ["The remaining notes are on the crystal's structure and ground state.", "In r²SCAN+rVV10, a gap as narrow as this crystal's is often half the real one, or less."]}, "run_times": {"this_property": ["Our DFT code, r²SCAN+rVV10 single point with Bader charges (14 atoms, 100 k-points): 21 s on 16 vCPUs (AMD EPYC)."]}}